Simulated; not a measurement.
{"formula": "ZnB4O7", "space_group": "Cmcm", "property": "Seebeck coefficient against doping and temperature", "of": {"carriers": "holes"}, "method": {"name": "Boltzmann equation at a constant relaxation time, on r²SCAN's bands with spin–orbit coupling", "program": "The DFT code and BoltzTraP2 26.3.1"}, "notes": ["BoltzTraP2 interpolated the bands from 151 k-points that symmetry leaves distinct, and misses further points near the edges by about 1 meV.", "Each mass is that of one parabolic band with as many holes and the same conductivity or Seebeck coefficient.", "The values without an axis are for grains of all orientations side by side.", "While one sign of carrier conducts, the coefficient depends on how the relaxation time changes with energy, and not on its length. The second set of values has scattering in proportion to the density of states, which in doped crystals missed measurements by more, nearly always falling short, and sometimes had the wrong sign.", "Doping only moves the Fermi level in the static crystal's bands, which is crude at 10²¹ per cm³. Phonon drag and polarons are left out, and whether the crystal can be so doped or so heated isn't calculated.", "The remaining notes are on the crystal's structure and ground state.", "A real form can lie above another if it is made at high pressure or temperature. DFT can also misrank two forms, as r²SCAN puts rutile above anatase, and hcp Co above bcc.", "The gap in r²SCAN is typically 20 to 30% too narrow, by our tests."], "caution": "Some of these results are doubtful; see the notes after them.", "structure": {"cell": {"a": 10.813, "b": 6.482, "c": 5.163}, "sites": [["Zn", "4c", 0, 0.2335, 0.25], ["B", "8e", 0.2977, 0, 0], ["B", "8g", 0.1174, 0.8079, 0.25], ["O", "4c", 0, 0.9218, 0.25], ["O", "8g", 0.2202, 0.976, 0.25], ["O", "16h", 0.1279, 0.317, 0.5219]], "relaxed_in": "r²SCAN", "starting_structure": "a calculated one from the Materials Project"}, "values": {"net_doping_per_cm3": [1e+18, 1e+19, 1e+20, 1e+21], "seebeck_coefficient_microvolt_per_K": {"300 K": [606, 408, 217, 69], "600 K": [696, 498, 302, 126], "900 K": [750, 552, 355, 170]}, "seebeck_coefficient_with_scattering_by_density_of_states_microvolt_per_K": {"300 K": [553, 356, 170, 35], "600 K": [639, 441, 246, 71], "900 K": [689, 491, 294, 106]}, "seebeck_coefficient_by_axis_microvolt_per_K": {"a": {"300 K": [606, 409, 218, 72], "600 K": [696, 498, 302, 123], "900 K": [744, 546, 349, 160]}, "b": {"300 K": [608, 410, 219, 75], "600 K": [701, 502, 307, 131], "900 K": [753, 554, 357, 170]}, "c": {"300 K": [604, 406, 215, 57], "600 K": [689, 491, 295, 120], "900 K": [752, 554, 357, 178]}}, "conductivity_over_relaxation_time_1e18_per_ohm_m_s": {"300 K": [0.018, 0.18, 1.8, 16], "600 K": [0.016, 0.16, 1.6, 14], "900 K": [0.013, 0.13, 1.3, 12]}, "conductivity_over_relaxation_time_by_axis_1e18_per_ohm_m_s": {"a": {"300 K": [0.013, 0.13, 1.3, 11], "600 K": [0.012, 0.12, 1.1, 10], "900 K": [0.0094, 0.093, 0.92, 8.0]}, "b": {"300 K": [0.024, 0.24, 2.4, 22], "600 K": [0.022, 0.22, 2.2, 20], "900 K": [0.018, 0.18, 1.8, 16]}, "c": {"300 K": [0.017, 0.17, 1.7, 14], "600 K": [0.015, 0.15, 1.5, 12], "900 K": [0.012, 0.12, 1.2, 10]}}, "fermi_level_below_the_valence_band_top_eV": {"300 K": [-0.12, -0.06, 0.01, 0.14], "600 K": [-0.29, -0.17, -0.05, 0.11], "900 K": [-0.5, -0.32, -0.14, 0.07]}, "conductivity_mass_in_electron_masses": {"300 K": [1.5, 1.5, 1.6, 1.8], "600 K": [1.7, 1.7, 1.8, 2.0], "900 K": [2.1, 2.1, 2.2, 2.4]}, "seebeck_mass_in_electron_masses": {"300 K": [2.4, 2.4, 2.4, 2.4], "600 K": [2.4, 2.4, 2.4, 2.4], "900 K": [2.4, 2.4, 2.4, 2.5]}, "highest_power_factor_over_relaxation_time_1e10_W_per_m_K2_s": {"300 K": 9.9, "600 K": 23, "900 K": 33}, "doping_at_that_power_factor_per_cm3": {"300 K": 3e+20, "600 K": 6e+20, "900 K": 1e+21}, "seebeck_coefficient_at_that_power_factor_microvolt_per_K": {"300 K": 139, "600 K": 157, "900 K": 170}, "gap_of_these_bands_eV": 6.36}, "ground_state": {"method": "r²SCAN", "program": "dft", "energy_above_hull_meV_per_atom": 22, "magnetic_order": "none"}, "notes_on_the_results": {"notes": ["The bands have a gap of 6.36 eV, against a gap of 6.36 eV without spin–orbit coupling.", "Within 0.3 eV of their top, the valence bands have maxima at a point near k = (0, 0, 0.28) (2 valleys) and at a point near k = (0.01, 0.57, 0) (2 valleys, 0.27 eV lower). Here k is in the reciprocal axes of the conventional cell. Valleys with a barrier of under 15 meV between them count as one.", "The highest power factor is sought among the dopings of 10¹⁷ to 10²¹ per cm³ that give the coefficient the carriers' own sign, and leave the Fermi level within 0.5 eV of the gap. At 900 K it is still rising at one of those limits.", "The remaining notes are on the crystal's structure and ground state.", "The crystal lies 22 meV per atom above another structure of this formula, one from the Materials Project in space group Pbca."], "on_the_method": {"known_error": "In our only tests with gaps over 1 eV in r²SCAN, on three oxides and TiCoSb, whose gaps reach 2.2 eV, it fell short of all 14 measured coefficients, typically by a third."}}, "run_times": {"this_property": ["r²SCAN+SOC single point with band energies, 3 runs (24 atoms, 75 k-points): from 13 s (bands at 36 k-points) to 34 s (bands at 104 k-points) on 16 vCPUs (AMD EPYC), summing to 67 s.", "BoltzTraP2, band interpolation and Boltzmann transport (24 atoms, 10 bands, 151 irreducible k-points): 5 s on 4 vCPUs (Intel Xeon).", "BoltzTraP2, band interpolation and search for valleys (24 atoms, 10 bands, 151 irreducible k-points): 2 s on 4 vCPUs (Intel Xeon).", "Together these used 18 vCPU-minutes."]}}